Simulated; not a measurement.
{"material": "a (110) superlattice of perovskite SrTiO₃ and SrHfO₃, with 2 and 2 planes of cations in turn, stress-free", "wanted": "its permittivity, soft modes and gap, as a capacitor's dielectric", "series": ["a (110) superlattice of perovskite SrTiO₃ and another oxide, with 2 and 2 planes of cations in turn, stress-free: that oxide changes", "a (110) superlattice of perovskite SrTiO₃ and SrHfO₃, stress-free: the number of planes of each changes", "a (hkl) superlattice of perovskite SrTiO₃ and SrHfO₃, with 2 and 2 planes of cations in turn, stress-free: the layers' plane changes"], "method": "Plane-wave PAW DFT in VASP 6.6.1 (a patched build, r10), at 0 K and without spin, in a neutral periodic cell, Sr₁₆Ti₈Hf₈O₄₈. It has a cutoff of 600 eV, mostly the GW potentials, a correction for Pulay stress, and 4 k-points, moved a quarter of a step off Γ. The learned potential PET-MAD searched for distortions from 34 shaken starts, and PBEsol relaxed its lowest 3 minima and went on from the lowest. Each functional relaxed the atoms and the lattice itself, and went on downhill wherever a vibration at Γ was unstable, alone or with a strain, whose stiffness was taken from the learned potential. So only distortions with this cell's period were tried. Force constants are by central differences: along all 237 directions in PBEsol, and along the soft and polar ones (36 in r²SCAN+rVV10 and 35 in the LDA) in the others, with PBEsol's between the rest. Optical permittivities and Born charges are by perturbation theory, which VASP doesn't have for meta-GGAs. So each permittivity that is labelled r²SCAN+rVV10 has that functional's structure and forces, but PBEsol's optical part and Born charges on that structure. For fields of 1 MV/cm, the atoms are relaxed at fixed strain under the field's forces on their zero-field Born charges, with the symmetry that the field leaves. Gaps are on a finer mesh through Γ. A hybrid's is for the r²SCAN+rVV10 structure, as PBEsol's gap there plus the hybrid's change from it on a coarse mesh. The dielectric-dependent hybrid is PBE0 with its share of exact exchange set to 1 over PBEsol's mean optical permittivity there.", "definitions": "Permittivities are relative and at fixed strain, for one domain with classical ions at 0 K, and have no part from moving walls, hopping defects or carriers. a, b and c are the conventional axes of the ideal perovskite structure, as this cell deforms them. Where it shears them, values along a, b and c are along the three perpendicular directions that lie nearest to them. A mean is a third of the trace. A numerical range is for every force constant being 0.1 eV/Å² stiffer or softer, and a permittivity is given as over a value where a direction that carries a dipole is too flat to resolve. The permittivity between two fields is the change in electric displacement over the change in field, each applied to the relaxed cell. An axis's soft mode is the lowest transverse vibration that gives at least a tenth of the ions' permittivity along it, or else the one that gives most. Where several give about a tenth, a slight change in the forces can change which that is. A negative frequency is an imaginary one. A polar distortion is one that allows a polarisation which the ions on their ideal sites wouldn't, and may be only a dopant's off-centring. Shifts are from the nearest ideal sites, less the anions' mean shift. Their polarisation has no part from the electrons, and includes that of the atoms that move around a dopant or vacancy, which isn't ferroelectricity. Space groups hold within 0.012 Å, and coordinations are Hoppe's effective ones. A cell's framework is the bonds of the cations on Ti's sites, up to 1.3 times each one's mean length. The cell counts as its phase while it keeps most of the ideal framework's bonds, gains few others, and keeps roughly its shape, so it may be tilted, distorted, or rebuilt around a dopant.", "known_errors": ["Against measurements, where the first method is judged by marks that were set beforehand. In these checks alone, a cell with any polar distortion counts as having a 1/ε of 0, since none of the measured crystals is ferroelectric.", "1/ε of titanates and KTaO₃ at room temperature, in r²SCAN+rVV10, PBEsol and the LDA: 5 values are off by a mean 46%, 61% and 32%, or with signs −43%, −61% and −12% (mark 20%). That misses. Scored again afterwards, with each polar cell's own permittivity: 5 values are off by a mean 36%, 42% and 32%, or with signs −33%, −41% and −12%.", "1/ε of rutile, titanates and BaZrO₃ under 50 K, in r²SCAN+rVV10, PBEsol and the LDA: 6 values are off by a mean 32%, 49% and 31%, or with signs −27%, −49% and −2.7% (mark 20%). That misses.", "1/ε between undoped oxides or their axes, in r²SCAN+rVV10, PBEsol and the LDA: 20 changes are off by 23%, 24% and 26% of their mean size (mark 50%); the sign is right in 20, 20 and 20 of 20 (mark 80%). That passes. Scored again afterwards, with each polar cell's own permittivity: 20 changes are off by 24%, 26% and 26% of their mean size; the sign is right in 20, 19 and 20 of 20.", "Whether a crystal, alloy or strained film is ferroelectric when cold, in r²SCAN+rVV10, PBEsol and the LDA: it's right in 17, 15 and 17 of 19 (mark 80%). That passes.", "SrTiO₃'s permittivity between ±1 MV/cm at room temperature, from a fit that is probably extrapolated, and which of two directions in rutile a field lowers more, in r²SCAN+rVV10, PBEsol and the LDA: 1 value is off by 39%, 54% and 17%, or with signs 39%, 54% and 17% (mark 30%); the sign is right in 1, 1 and 1 of 1 (mark 100%). That misses.", "Undoped oxides' soft modes at room temperature, in r²SCAN+rVV10, PBEsol and the LDA: 11 values are off by a mean 17%, 27% and 15%, or with signs −14%, −27% and −9% (mark 15%). That misses.", "Undoped oxides' lattice constants at room temperature, in r²SCAN+rVV10, PBEsol and the LDA: 12 values are off by a mean 0.2%, 0.3% and 1.2%, or with signs −0.2%, −0.3% and −1.2% (mark 0.5%). That passes.", "Undoped oxides' optical permittivity, which for the first method is PBEsol's on its structure, in r²SCAN+rVV10, PBEsol and the LDA: 7 values are off by a mean 15%, 16% and 15%, or with signs 15%, 16% and 15% (mark 10%). That misses.", "Undoped oxides' gaps, mostly optical ones, in HSE06, the dielectric-dependent hybrid, r²SCAN+rVV10, PBEsol and the LDA: 18 values are off by a mean 8%, 6%, 29%, 42% and 40%, or with signs −2.6%, 3.0%, −29%, −42% and −40% (mark 10%); 11 changes are off by 38%, 20%, 38%, 48% and 43% of their mean size (mark 50%); the sign is right in 10, 11, 10, 9 and 10 of 11 (mark 80%). That passes.", "No superlattice has a check against measurements.", "Undoped SrTiO₃ is slightly ferroelectric here in r²SCAN+rVV10 and PBEsol, but not in the LDA, so a change that undoes this can raise its permittivity. The real crystal isn't polar even when cold, because of its ions' quantum motion, which is left out here.", "A ferroelectric cell's permittivity is that of one frozen domain. So a dopant or strain that makes it more polar can lower it here, and yet raise it at room temperature, by bringing the Curie point nearer. No such permittivity has a check against measurements.", "A finer k-mesh moved a soft mode's force constant by up to 0.1 eV/Å² in rutile, anatase and SrTiO₃, which is about 3% of a permittivity of 100, and 30% of one of 1,000. Equivalent axes can differ by as much. Four cases were repeated whole on finer meshes, which moved their gaps by under 1%.", "In the first 63 repeats in Quantum ESPRESSO, with other potentials, PBEsol's 1/ε differed by a median 3%. Soft crystals differed more: KTaO₃'s permittivity was about 330 here and 2,500 there, and BaO's 109 and 75.", "The learned potential slightly favours polar forms. Of the first 135 cells that were searched again from another seed, two ended lower, by 1 and 4 meV per formula unit. "], "doubts": ["Some of these results are doubtful; see the notes after them."], "static_permittivity_normal_to_the_layers": {"r²SCAN+rVV10": 58.1, "PBEsol": 66.9, "LDA": 61.1}, "static_permittivity_along_a_b_c": {"r²SCAN+rVV10": [55.9, 55.9, 29.1], "PBEsol": [63.4, 63.4, 30.3], "LDA": [56.9, 56.9, 32.2]}, "mean_static_permittivity": {"r²SCAN+rVV10": 46.9, "PBEsol": 52.4, "LDA": 48.6}, "principal_static_permittivities": {"r²SCAN+rVV10": [29.1, 53.6, 58.1], "PBEsol": [30.3, 60.0, 66.9], "LDA": [32.2, 52.6, 61.1]}, "optical_permittivity_along_a_b_c": {"PBEsol on the r²SCAN+rVV10 structure": [5.15, 5.15, 4.88], "PBEsol": [5.14, 5.14, 4.87], "LDA": [5.19, 5.19, 4.96]}, "normal to the layers": {"static_permittivity's_numerical_range": {"r²SCAN+rVV10": [55.2, 62.0], "PBEsol": [62.8, 72.6], "LDA": [57.5, 66.2]}, "permittivity_between_fields_of_±1_MV_per_cm": {"r²SCAN+rVV10": 57.8, "PBEsol": 66.4, "LDA": 61.0}, "polarisation_gained_in_each_field_uC_per_cm2": {"r²SCAN+rVV10": [5.03, 5.03], "PBEsol": [5.79, 5.79], "LDA": [5.31, 5.31]}, "energy_stored_in_each_field_J_per_cm3": {"r²SCAN+rVV10": [2.51, 2.51], "PBEsol": [2.88, 2.88], "LDA": [2.64, 2.64]}}, "soft_mode_along_a_b_c_per_cm": {"r²SCAN+rVV10": [188, 188, 156], "PBEsol": [163, 163, 144], "LDA": [69, 69, 158]}, "its_share_of_the_ions'_permittivity": {"r²SCAN+rVV10": [0.16, 0.16, 0.15], "PBEsol": [0.1, 0.1, 0.13], "LDA": [0.1, 0.1, 0.22]}, "the_cell's_lowest_and_highest_optical_vibration_per_cm": {"PBEsol": [63, 836]}, "gap_eV": {"r²SCAN+rVV10": 3.1, "PBEsol": 2.71, "LDA": 2.74, "HSE06": 4.27, "dielectric-dependent hybrid": 4.54}, "dielectric-dependent_hybrid's_share_of_exact_exchange": 0.198, "space_group": {"r²SCAN+rVV10": "Pc, with a polar distortion", "PBEsol": "Pc, with a polar distortion", "LDA": "Pc, with a polar distortion"}, "a_b_c_A": {"r²SCAN+rVV10": [3.984, 3.984, 4.027], "PBEsol": [3.977, 3.977, 4.026], "LDA": [3.944, 3.944, 3.98]}, "angles_deg": {"r²SCAN+rVV10": [90.0, 90.0, 90.1], "PBEsol": [90.0, 90.0, 90.0], "LDA": [90.0, 90.0, 90.0]}, "volume_per_formula_unit_A3": {"r²SCAN+rVV10": 63.91, "PBEsol": 63.68, "LDA": 61.9}, "mean_polar_shift_of_Ti_along_a_b_c_A": {"r²SCAN+rVV10": [-0.006, 0.006, 0.144], "PBEsol": [-0.006, 0.006, 0.15], "LDA": [-0.007, 0.007, 0.13]}, "polarisation_of_the_ions'_shifts_by_formal_charges_uC_per_cm2": {"r²SCAN+rVV10": 11.8, "PBEsol": 12.5, "LDA": 10.8}, "mean_angle_at_the_anions_that_join_octahedra_deg": {"r²SCAN+rVV10": 162.9, "PBEsol": 161.6, "LDA": 160.9}, "what_explains_them_in_r²SCAN+rVV10": {"by_element": {"Sr": {"mean_bond_A": 2.713, "shortest_bond_A": 2.491, "coordination": 9.5, "largest_shift_A": 0.24, "mean_PBEsol_born_charge_along_a_b_c_e": [2.52, 2.52, 2.53]}, "Ti": {"mean_bond_A": 1.948, "shortest_bond_A": 1.845, "coordination": 5.5, "largest_shift_A": 0.15, "mean_PBEsol_born_charge_along_a_b_c_e": [6.26, 6.26, 5.6]}, "Hf": {"mean_bond_A": 2.061, "shortest_bond_A": 2.043, "coordination": 6.0, "largest_shift_A": 0.05, "mean_PBEsol_born_charge_along_a_b_c_e": [6.26, 6.26, 5.77]}, "O": {"largest_shift_A": 0.41, "mean_PBEsol_born_charge_along_a_b_c_e": [-2.93, -2.93, -2.74]}}, "framework's_bonds": {"ideal": 96, "lost": 0, "new": 0}, "valence_edge": {"over_the_mean_potential_at_the_oxygen_cores_eV": 121.9, "elements'_shares": {"O": 0.96}}, "conduction_edge": {"over_the_mean_potential_at_the_oxygen_cores_eV": 125.0, "elements'_shares": {"Ti": 0.83, "Hf": 0.09, "O": 0.05}}}, "changes": {"from": "perovskite SrTiO₃, stress-free", "1000 over the mean static permittivity": {"r²SCAN+rVV10": 19.8, "PBEsol": 16.0, "LDA": 19.1, "methods_agree_on_the_sign": "yes"}, "the gap, in eV": {"r²SCAN+rVV10": 0.72, "PBEsol": 0.59, "LDA": 0.76, "HSE06": 0.78, "dielectric-dependent hybrid": 1.12, "methods_agree_on_the_sign": "yes"}}, "r²SCAN+rVV10_structure": {"cell_A": [[-0.002, 0.002, 8.054], [7.963, 7.963, 0.0], [-7.972, 7.972, 0.004]], "fractional_positions": {"Sr": "0.0073 0.0038 0.5010; 0.5065 0.0120 0.4990; 0.0065 0.2380 0.7490; 0.5073 0.2462 0.7510; 0.0073 0.0038 0.0010; 0.5065 0.0120 0.9990; 0.0065 0.2380 0.2490; 0.5073 0.2462 0.2510; 0.0015 0.4797 0.5035; 0.5011 0.4982 0.4965; 0.0011 0.7518 0.7465; 0.5015 0.7703 0.7535; 0.0015 0.4797 0.0035; 0.5011 0.4982 0.9965; 0.0011 0.7518 0.2465; 0.5015 0.7703 0.2535", "Ti": "0.2641 0.0048 0.7492; 0.7643 0.0034 0.7521; 0.2641 0.0048 0.2492; 0.7643 0.0034 0.2521; 0.2643 0.2466 0.5021; 0.7641 0.2452 0.4992; 0.2643 0.2466 0.0021; 0.7641 0.2452 0.9992", "Hf": "0.2498 0.4968 0.7494; 0.7499 0.4961 0.7497; 0.2498 0.4968 0.2494; 0.7499 0.4961 0.2497; 0.2499 0.7539 0.4997; 0.7498 0.7532 0.4994; 0.2499 0.7539 0.9997; 0.7498 0.7532 0.9994", "O": "0.9915 0.0058 0.7727; 0.4913 0.0065 0.7269; 0.2651 0.1340 0.8678; 0.7246 0.1324 0.8682; 0.9915 0.0058 0.2727; 0.4913 0.0065 0.2269; 0.9913 0.2435 0.4769; 0.2246 0.1176 0.6182; 0.2651 0.1340 0.3678; 0.4915 0.2442 0.5227; 0.7651 0.1160 0.6178; 0.7246 0.1324 0.3682; 0.9991 0.4977 0.7832; 0.2716 0.3777 0.8894; 0.2160 0.3588 0.6285; 0.4991 0.4844 0.7176; 0.7216 0.3767 0.8900; 0.7783 0.3569 0.6305; 0.2879 0.6372 0.8621; 0.7094 0.6361 0.8626; 0.9913 0.2435 0.9769; 0.2246 0.1176 0.1182; 0.4915 0.2442 0.0227; 0.7651 0.1160 0.1178; 0.9991 0.4977 0.2832; 0.2716 0.3777 0.3894; 0.2160 0.3588 0.1285; 0.4991 0.4844 0.2176; 0.7216 0.3767 0.3900; 0.7783 0.3569 0.1305; 0.9991 0.7656 0.4676; 0.2094 0.6139 0.6126; 0.2879 0.6372 0.3621; 0.4991 0.7523 0.5332; 0.7879 0.6128 0.6121; 0.7094 0.6361 0.3626; 0.2783 0.8931 0.8805; 0.2216 0.8733 0.6400; 0.7160 0.8912 0.8785; 0.7716 0.8723 0.6394; 0.9991 0.7656 0.9676; 0.2094 0.6139 0.1126; 0.4991 0.7523 0.0332; 0.7879 0.6128 0.1121; 0.2783 0.8931 0.3805; 0.2216 0.8733 0.1400; 0.7160 0.8912 0.3785; 0.7716 0.8723 0.1394"}}, "notes_on_the_results": {"doubts": ["In r²SCAN+rVV10, PBEsol and the LDA the cell is polar, so its permittivity may be a frozen ferroelectric's, and far from that at room temperature."]}, "run_times": ["a search with the learned potential PET-MAD, 3 runs (20 to 80 atoms): 61 to 653 s each on 16 vCPUs (AMD EPYC).", "PBEsol relaxation in VASP, 5 runs (80 atoms): 990 to 2,385 s each on 32 vCPUs (AMD EPYC, Intel Xeon).", "PBEsol forces on displaced atoms in VASP, 16 runs (80 atoms): 2,546 to 5,785 s each on 32 vCPUs (AMD EPYC, Intel Xeon).", "r²SCAN+rVV10 relaxation in VASP (80 atoms): 5,255 s on 32 vCPUs (Intel Xeon).", "perturbation theory in VASP, with no result as it ran out of memory: 5,545 s on 32 vCPUs (AMD EPYC).", "PBEsol permittivity and Born charges by perturbation theory in VASP, 2 runs (80 atoms): 8,571 to 22,822 s each on 32 vCPUs (AMD EPYC).", "r²SCAN+rVV10 forces on displaced atoms in VASP, 16 runs (80 atoms): 1,232 to 1,929 s each on 32 vCPUs (AMD EPYC, Intel Xeon).", "r²SCAN+rVV10 relaxation under constant forces in VASP (80 atoms): 3,964 s on 32 vCPUs (AMD EPYC).", "r²SCAN+rVV10 levels on a fine mesh in VASP (80 atoms): 2,222 s on 32 vCPUs (AMD EPYC).", "PBEsol relaxation under constant forces in VASP (80 atoms): 1,539 s on 32 vCPUs (AMD EPYC).", "PBEsol levels on a fine mesh in VASP, 2 runs (80 atoms): 1,196 to 1,490 s each on 32 vCPUs (AMD EPYC, Intel Xeon).", "LDA relaxation in VASP (80 atoms): 1,285 s on 32 vCPUs (Intel Xeon).", "LDA forces on displaced atoms in VASP, 5 runs (80 atoms): 1,136 to 1,954 s each on 32 vCPUs (AMD EPYC, Intel Xeon).", "LDA permittivity and Born charges by perturbation theory in VASP (80 atoms): 19,479 s on 32 vCPUs (Intel Xeon).", "LDA relaxation under constant forces in VASP (80 atoms): 3,550 s on 32 vCPUs (Intel Xeon).", "LDA levels on a fine mesh in VASP (80 atoms): 1,470 s on 32 vCPUs (AMD EPYC).", "HSE06 single point in VASP, 3 runs (20 to 80 atoms): 371 to 2,414 s each on 32 vCPUs (AMD EPYC, Intel Xeon).", "dielectric-dependent hybrid single point in VASP (80 atoms): 3,310 s on 32 vCPUs (AMD EPYC).", "PBEsol relaxation in VASP, 4 runs (20 atoms): 121 to 316 s each on 16 vCPUs (AMD EPYC, Intel Xeon).", "PBEsol forces on displaced atoms in VASP, 4 runs (20 atoms): 451 to 1,289 s each on 16 vCPUs (AMD EPYC, Intel Xeon).", "r²SCAN+rVV10 relaxation in VASP, 3 runs (20 atoms): 293 to 1,237 s each on 16 vCPUs (AMD EPYC).", "PBEsol permittivity and Born charges by perturbation theory in VASP, 2 runs (20 atoms): 544 to 1,308 s each on 16 vCPUs (AMD EPYC).", "r²SCAN+rVV10 forces on displaced atoms in VASP, 5 runs (20 atoms): 593 to 840 s each on 16 vCPUs (AMD EPYC).", "LDA relaxation in VASP, 2 runs (20 atoms): 301 to 856 s each on 16 vCPUs (AMD EPYC).", "LDA forces on displaced atoms in VASP, 5 runs (20 atoms): 120 to 584 s each on 16 vCPUs (AMD EPYC).", "PBEsol levels on a fine mesh in VASP, 2 runs (20 atoms): 176 to 229 s each on 16 vCPUs (AMD EPYC)."]}